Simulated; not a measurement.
{"formula": "TmNiP", "space_group": "P6_3/mmc", "property": "optical response and colour of a metal", "method": {"name": "r²SCAN", "program": "our DFT code", "known_error": "In our tests on 21 metals, its reflectance near 633 nm missed the measured one by 4 percentage points in the median, but by 19 to 28 in copper, TiN and AuAl₂, and in an earlier test by 38 in VN."}, "notes": ["The spectrum is that of independent particles, without local fields or spin–orbit coupling. The free electrons' damping isn't calculated, but taken as 0.1 eV. The transitions between bands are smeared by 0.1 eV, and their lifetimes, which would smooth peaks and dips, are left out.", "A reflectance is a flat surface's at normal incidence, and the colour is that of its mirror reflection in daylight. They and ε are means over polarisations. The film is free-standing and has that mean ε, and the sunlight is AM1.5G. The sphere is far smaller than the wavelength, and a value for a range is a mean over photon energy. The dip is the lowest clear local minimum from 390 to 750 nm, and its place is only rough.", "The 4f electrons of Tm are held in the core, so every transition from or to them is missing.", "The lowest plasmon is taken as the first energy at which ε₁ rises through zero with an ε₂ under 2, or under 5 if that zero is sharp. The strongest peak of energy loss can lie far higher. Over 8 eV ε₁ often grazes zero, so the plasmon can be many eV wide, and another zero could have counted. Its energy hasn't been tested against measurement.", "The remaining notes are on the crystal's structure and ground state.", "Tm is calculated as trivalent, with its 4f electrons held in the core, so their moment and levels are left out. Its PAW file is pslibrary's, regenerated with an added f projector that was set by agreement with VASP."], "values": {"unscreened_plasma_energy_of_free_electrons_eV": 3.77, "least_unscreened_plasma_energy_over_polarisations_eV": 3.45, "polarisation_of_plasmon_and_onset": "across c", "lowest_plasmon_eV": 17.9, "interband_onset_eV": null, "reflectance_percent": {"450 nm": 30, "550 nm": 45, "633 nm": 52, "650 nm": 51}, "permittivity_at_633_nm": {"ε1": -0.67, "ε2": 17}, "dip_in_reflectance": {"wavelength_nm": 390, "reflectance_percent": 27}, "interband_ε2": {"0.5 eV": 23, "0.75 eV": 15, "1 eV": 17, "1.25 eV": 15, "1.5 eV": 13, "2 eV": 16, "3 eV": 6.5, "5 eV": 8.9}, "plasmonic_quality_−ε1/ε2_at_633_nm": 0.04, "colour_CIELAB": {"L*": 73, "a*": 4, "b*": 18, "C*": 19}, "sunlight_absorbed_by_an_opaque_piece_percent": 54, "daylight_through_a_10_nm_film_percent": 39, "width_of_hyperbolic_range_eV": 0.0, "absorption_of_a_small_sphere_in_water_um2_per_um3": {"400 to 700 nm": 21, "700 to 1350 nm": 7.6}, "mean_interband_ε2_from_800_to_2500_nm": 16}, "structure": {"cell": {"a": 3.845, "c": 15.102}, "sites": [["Tm", "2a", 0, 0, 0], ["Tm", "2b", 0, 0, 0.25], ["Ni", "4f", "1/3", "2/3", 0.1299], ["P", "4f", "1/3", "2/3", 0.6221]], "relaxed_in": "r²SCAN", "starting_structure": "a calculated one from the Materials Project"}, "ground_state": {"method": "r²SCAN", "program": "our DFT code", "energy_above_hull_meV_per_atom": 0, "magnetic_order_without_4f_moments": "none"}, "notes_on_the_results": {"notes": ["The free electrons' plasma energy is 3.77 eV (3.9 across c and 3.5 along c). The plasmon is given for light polarised across c, where the crystal conducts best. That polarisation's ε₁ first rises through zero at 0.96 eV, but with an ε₂ of 19 that is too damped to count as a plasmon. The lowest zero that is sharp, or has little loss, is the plasmon at 17.90 eV.", "Up to 8 eV, the mean ε₂ of the transitions between bands has local peaks of 18 at 1.8 eV, 9.8 at 4.7 eV and 8.4 at 7.3 eV. For light polarised across c, the ε₂ of the transitions between bands is already over 1 at 0.3 eV, the lowest energy that is looked at, so no onset is given. A clear window, in which it stays under 1 just above the plasmon, is looked for only where the plasmon lies under 5 eV.", "At 633 nm, by axis, ε is −4.1 + 18i across c and 6.2 + 14i along c. Depending on the polarisation, it reflects 57% across c and 43% along c, a contrast of 14 points.", "Between 0.5 and 5 eV, a small sphere of it in water absorbs with its most prominent peak at 2.33 eV, where its cross-section for each volume is 27 μm² per μm³ and ε is −0.90 + 7.0i for the polarisation that absorbs most. By 5 eV that cross-section has risen further, to 42. The sphere's plasmon needs ε₁ near −3.5 and a small ε₂.", "From 1.87 eV to 2.39 eV, ε₁ is negative for one polarisation and positive for another, and that is the widest of several such stretches. But to count as hyperbolic it has to be larger in size than ε₂ in both, and no such range is 0.05 eV wide. Within that stretch it comes nearest at 2.03 eV, where ε is −5.5 + 15i across c and 5.3 + 15i along c."]}, "run_times": {"this_property": ["Our DFT code, r²SCAN single point with independent-particle optics (12 atoms, 363 k-points, 99 empty bands): 18 min on 4 vCPUs (AMD EPYC)."]}}